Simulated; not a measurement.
{"formula": "Y3InN2", "space_group": "P6_3/mmc", "property": "optical response and colour of a metal", "method": {"name": "r²SCAN", "program": "dft", "known_error": "In our tests on 21 metals, its reflectance near 633 nm missed the measured one by 4 percentage points in the median, but by 19 to 28 in copper, TiN and AuAl₂, and in an earlier test by 38 in VN."}, "notes": ["The spectrum is that of independent particles, without local fields or spin–orbit coupling. The free electrons' damping isn't calculated, but taken as 0.1 eV. The transitions between bands are smeared by 0.1 eV, and their lifetimes, which would smooth peaks and dips, are left out.", "A reflectance is a flat surface's at normal incidence, and the colour is that of its mirror reflection in daylight. They and ε are means over polarisations. The film is free-standing and has that mean ε, and the sunlight is AM1.5G. The sphere is far smaller than the wavelength, and a value for a range is a mean over photon energy. The dip is the lowest clear local minimum from 390 to 750 nm, and its place is only rough.", "The lowest plasmon is taken as the first energy at which ε₁ rises through zero with an ε₂ under 2, or under 5 if that zero is sharp. The strongest peak of energy loss can lie far higher. Over 8 eV ε₁ often grazes zero, so the plasmon can be many eV wide, and another zero could have counted. Its energy hasn't been tested against measurement."], "structure": {"cell": {"a": 3.504, "c": 21.395}, "sites": [["Y", "2a", 0, 0, 0], ["Y", "4f", "1/3", "2/3", 0.1271], ["In", "2b", 0, 0, 0.25], ["N", "4f", "1/3", "2/3", 0.568]], "relaxed_in": "r²SCAN", "starting_structure": "a calculated one from the Open Quantum Materials Database"}, "values": {"unscreened_plasma_energy_of_free_electrons_eV": 3.9, "least_unscreened_plasma_energy_over_polarisations_eV": 1.15, "polarisation_of_plasmon_and_onset": "across c", "lowest_plasmon_eV": 12.71, "interband_onset_eV": null, "reflectance_percent": {"450 nm": 25, "550 nm": 45, "633 nm": 55, "650 nm": 55}, "permittivity_at_633_nm": {"ε1": -3.8, "ε2": 12}, "dip_in_reflectance": {"wavelength_nm": 440, "reflectance_percent": 24}, "interband_ε2": {"0.5 eV": 17, "0.75 eV": 9.6, "1 eV": 11, "1.25 eV": 16, "1.5 eV": 15, "2 eV": 11, "3 eV": 5.9, "5 eV": 7.3}, "plasmonic_quality_−ε1/ε2_at_633_nm": 0.31, "colour_CIELAB": {"L*": 74, "a*": 2, "b*": 24, "C*": 24}, "sunlight_absorbed_by_an_opaque_piece_percent": 50, "daylight_through_a_10_nm_film_percent": 48, "width_of_hyperbolic_range_eV": 0.58, "absorption_of_a_small_sphere_in_water_um2_per_um3": {"400 to 700 nm": 28, "700 to 1350 nm": 7.6}, "mean_interband_ε2_from_800_to_2500_nm": 13}, "ground_state": {"method": "r²SCAN", "program": "dft", "energy_above_hull_meV_per_atom": 49, "magnetic_order": "none"}, "notes_on_the_results": {"notes": ["The free electrons' plasma energy is 3.90 eV (4.7 across c and 1.2 along c). The plasmon is given for light polarised across c, where the crystal conducts best. That polarisation's ε₁ first rises through zero at 2.66 eV, but with an ε₂ of 4.0 that is too damped to count as a plasmon. With such a loss a zero counts only if its width is under a fifth of its energy, and this one's width is 0.92 eV. The lowest zero that is sharp, or has little loss, is the plasmon at 12.71 eV.", "Up to 8 eV, the mean ε₂ of the transitions between bands has local peaks of 18 at 1.2 eV, 7.6 at 4.9 eV and 6.2 at 6.4 eV. For light polarised across c, the ε₂ of the transitions between bands is already over 1 at 0.3 eV, the lowest energy that is looked at, so no onset is given. A clear window, in which it stays under 1 just above the plasmon, is looked for only where the plasmon lies under 5 eV.", "At 633 nm, depending on the polarisation, it reflects 57% across c and 50% along c, a contrast of 7 points.", "Between 0.5 and 5 eV, a small sphere of it in water absorbs with its most prominent peak at 2.52 eV, where its cross-section for each volume is 39 μm² per μm³ and ε is −1.2 + 4.6i for the polarisation that absorbs most. By 5 eV that cross-section has risen further, to 50. The sphere's plasmon needs ε₁ near −3.5 and a small ε₂.", "From 0.33 eV to 0.91 eV the crystal is hyperbolic: ε₁ is negative for one polarisation and positive for another, and in both larger in size than ε₂. The loss matters least at 0.78 eV, where ε is −25 + 14i across c and 16 + 9.0i along c. Its lower end is set by the positive ε₁, and just beyond it ε is 11 + 12i along c. Its upper end is set by the negative ε₁, and just beyond it ε is −10 + 11i across c."]}, "run_times": {"this_property": ["r²SCAN single point with independent-particle optics (12 atoms, 288 k-points, 97 empty bands): 14 min on 4 vCPUs (AMD EPYC)."]}}